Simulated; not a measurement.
{"formula": "CrFe4Al3", "space_group": "P4/mmm", "property": "orbital make-up of the electronic states", "method": {"name": "r²SCAN, with Löwdin's projections of the states", "program": "our DFT code", "known_error": "In our tests on 61 crystals, our DFT code and VASP agreed within 0.05 eV on a centre and 1 point on a share nine times in ten, but another choice of orbitals often changes a share by 10 to 60% of itself, and typically moves a centre by 0.1 eV, or by 0.3 for an early metal's d and 0.7 for a metal's p."}, "notes": ["Our DFT code projects the states on free atoms' orbitals, made orthogonal by Löwdin's method, and our own script averages over energy, so counts and shares are approximate.", "A shell's centre is the mean energy of the middle 80% of its filled states, over all its element's atoms, and its marks are the means around their 10% and 90% points. Its count includes its share of the bonds, so a formally empty shell has one too.", "Energies are from the Fermi level, and states are counted down to −12 eV, or −17 for Cr 3d and Al 3p. A shell may have gaps between its marks, so its centre is a mean and needn't be a level. Weight in a distant band can pull a mark far out, and the centre too.", "Densities of states are of both spins, and are converged to about 5%, except beside narrow peaks and in dips. Those at the Fermi level are averaged over about 0.1 eV, so beside a steep edge they take in its tail.", "The rest of the states lies in shells that aren't named, such as most elements' outer s, or in no orbital, as between the atoms. Most metals' empty p shells aren't projected on, so their neighbours' counts and shares take in part of that weight.", "The remaining notes are on the crystal's structure and ground state.", "r²SCAN puts the magnetic metals Cr, Fe and Co too low in energy beside many of their compounds, so one that has been made can seem unstable, most of all where that element is among its competing phases.", "r²SCAN can give a metal moments that are too large, or that the real one lacks, and can choose the wrong order."], "structure": {"cell": {"a": 2.935, "c": 11.323}, "sites": [["Cr", "1a", 0, 0, 0], ["Fe", "2h", 0.5, 0.5, 0.1168], ["Fe", "2h", 0.5, 0.5, 0.374], ["Al", "1b", 0, 0, 0.5], ["Al", "2g", 0, 0, 0.2498]], "relaxed_in": "r²SCAN", "starting_structure": "a calculated one from the Alexandria database"}, "values": {"filled_shells": {"Cr 3d": {"electrons_per_atom": 5.3, "centre_eV": -2.12, "lower_mark_eV": -4.4, "upper_mark_eV": -0.5}, "Fe 3d": {"electrons_per_atom": 6.9, "centre_eV": -2.51, "lower_mark_eV": -4.4, "upper_mark_eV": -0.7}, "Al 3p": {"electrons_per_atom": 2.4, "centre_eV": -4.03, "lower_mark_eV": -7.8, "upper_mark_eV": -1.2}}, "states_at_the_fermi_level_per_eV_per_atom": 0.61, "mean_states_per_eV_per_atom_in_ranges_from_the_fermi_level": {"−1.5 to 0 eV": 0.91, "−0.3 to 0 eV": 0.54, "0 to 0.3 eV": 0.7, "0 to 1.5 eV": 0.78}, "shares_at_the_fermi_level_percent": {"Fe 3d": 67, "Cr 3d": 17, "Al 3p": 9, "the rest": 7}, "states_at_the_fermi_level_per_eV_per_atom_of_its_element": {"Cr 3d": 0.82, "Fe 3d": 0.82, "Al 3p": 0.14}}, "ground_state": {"method": "r²SCAN", "program": "our DFT code", "energy_above_hull_meV_per_atom": 160, "magnetic_order": "antiferromagnetic"}, "notes_on_the_results": {"notes": ["Within 1.5 eV of the Fermi level the density of states, per eV and atom and averaged over about 0.1 eV, is highest (1.47) at −0.80 eV. Within 1.5 eV of the Fermi level it is lowest (0.54) at −0.15 eV."]}, "run_times": {"this_property": ["Our DFT code, r²SCAN single point with density of states (16 atoms, 324 k-points, 1,536-point k-mesh for the density of states, spin-polarised): 31 s on 16 vCPUs (AMD EPYC)."]}}